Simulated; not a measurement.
{"formula": "AgCoF5", "space_group": "C2/m", "property": "relaxed structure and formation energy", "method": {"name": "r²SCAN+U (U = 2.3 eV on Co)", "program": "dft", "known_error": "On oxides and halides with a U in our tests, it missed measured formation enthalpies by 0.03 eV per atom and volumes by 1% on average. Its competing phases and elements may have used any of our builds. Put on one zero, their energies agreed within 0.13 meV per atom in nine of ten, but about one magnetic run in fifty ended in another state."}, "notes": ["A learned potential took the relaxation's first steps, and DFT finished it. No distortion of lower symmetry was looked for, except any that an order of spins or orbitals brings, so the crystal may be unstable against one.", "The hull is built from a list of measured and predicted phases of these elements, in the same method. Most of those were relaxed by a learned potential and then loosely by DFT, which in a few left the potential's cell as it was.", "The energies of the metals with a U, and of O₂, F₂ and Cl₂, each have a shift that is fitted to measured formation enthalpies.", "In our tests on fluorides of Cr and Co, the method favoured the metal's higher valence by about 0.2 eV per metal atom, which bears on the energy above the hull.", "A label such as F1 counts that element's sites, in the structure's order.", "The formation energy is relative to fcc Ag, Co's fitted energy and F₂'s fitted energy.", "Its gap is called direct or indirect in the zone of the magnetic cell, which is twice as large as the crystal's primitive cell and folds its bands.", "r²SCAN+U can choose the wrong magnetic order, or give one to a crystal that really has none."], "caution": "Some of these results are doubtful; see the notes after them.", "values": {"formation_energy_eV_per_atom": -1.785, "energy_above_hull_meV_per_atom": 8, "band_gap_eV": 1.01, "gap_is_direct": false, "least_direct_gap_eV": 1.1, "density_g_per_cm3": 4.39, "volume_Å3_per_atom": 14.16, "magnetic_order": "antiferromagnetic", "kind_of_order_is_decided_in_this_method": true, "net_moment_μB_per_formula_unit": 0.0, "dimensions_of_bonding": 3, "is_polar": false, "nearest_neighbours_Å": {"Co–F": 1.84, "Ag–F": 2.09}, "neighbours": {"Ag": "6 F (4 at 2.09 and 2 at 2.61 Å)", "Co": "6 F (2 at 1.84, 2 at 1.93 and 2 at 1.94 Å) [CoF₆ octahedron]", "F1": "2 Co at 1.93 Å (180° apart)", "F2": "1 Co at 1.84 Å and 1 Ag at 2.09 Å (Co–F–Ag 180°)", "F3": "1 Co at 1.94 Å and 2 Ag at 2.09 and 2.61 Å"}, "shortest_distances_of_other_pairs_Å": {"Ag–Co": 3.64, "Ag–Ag": 3.86, "Co–Co": 3.86}, "lowest_mixture_of_other_formulas": [{"formula": "CoF3", "space_group": "C2/c", "share_of_atoms": 0.571, "formation_energy_eV_per_atom": -2.131}, {"formula": "AgF2", "space_group": "Pbca", "share_of_atoms": 0.429, "formation_energy_eV_per_atom": -1.342, "structure_is_from": "the Materials Project"}], "energy_above_that_mixture_meV_per_atom": 8}, "measured": ["Measured on CoAgF5 (C2/c): volume 13.41 Å³/atom (293 K, diffraction)."], "structure": {"cell": {"a": 7.273, "b": 7.869, "c": 3.855, "beta": 116.03}, "sites": [["Ag", "2a", 0, 0, 0], ["Co", "2b", 0, 0.5, 0], ["F", "2d", 0, 0.5, 0.5], ["F", "4g", 0, 0.2658, 0], ["F", "4i", 0.2029, 0, 0.75]], "relaxed_in": "r²SCAN+U (U = 2.3 eV on Co)", "before_relaxation": {"source": "a calculated one from the Alexandria database", "space_group": "Immm", "cell": {"a": 3.867, "b": 6.572, "c": 7.969}, "sites": [["Ag", "2a", 0, 0, 0], ["Co", "2c", 0.5, 0.5, 0], ["F", "2d", 0.5, 0, 0.5], ["F", "4h", 0, 0.2981, 0.5], ["F", "4i", 0, 0, 0.2678]]}}, "notes_on_the_results": {"notes": ["The crystal's relaxation began in space group Immm with 7 atoms in the primitive cell, and didn't keep that symmetry.", "Through its 6 F, Ag shares edges with 2 Ag, and corners with 6 Co. Through its 6 F, Co shares corners with 6 Ag and 2 Co (Co–F–Co 180°).", "Another structure of this formula, a measured one (COD 7715832) in space group C2/c, lies 2 meV per atom below the crystal, which counts as a tie, and its volume is about 3% smaller.", "Occupations of the d shells' natural orbitals, out of 1 for each spin, with U = 2.3 eV on Co: Co, majority 1.00, 0.99 × 3, 0.97 and minority 1.00, 0.33, 0.19, 0.12 × 2.", "The electrons with a U may settle in several states, and this is the lowest that a search found in this cell.", "The crystal has moments on Ag, which has no U, and in our tests on such compounds the gap in r²SCAN+U was typically a third of HSE06's."]}, "run_times": {"relaxation_and_ground_state": ["The learned potential PET-OMat, first guess at the structure, which DFT may not use (7 atoms): 10 s on 4 vCPUs (AMD EPYC).", "r²SCAN+U single point, 2 runs (spin-polarised): 20 s (7 atoms, 96 k-points) and 50 s (14 atoms, 144 k-points, light settings) on 4 vCPUs (AMD EPYC).", "r²SCAN+U single point, 2 runs (spin-polarised, light settings): 10 s (14 atoms, 144 k-points) and 43 s (28 atoms, 72 k-points) on 16 vCPUs (AMD EPYC).", "r²SCAN+U search for the lowest filling of the orbitals, 3 runs (spin-polarised, light settings): from 10 s (14 atoms, 18 k-points) to 32 s (7 atoms, 24 k-points) on 4 vCPUs (AMD EPYC), summing to 66 s.", "r²SCAN+U single point, 32 runs: from 7 s (7 atoms, 288 k-points, light settings) to 27 s (7 atoms, 432 k-points, spin-polarised) on 4 vCPUs (AMD EPYC), summing to 7.5 min.", "r²SCAN+U single point, 10 runs (spin-polarised): from 6 s (28 atoms, 24 k-points, light settings) to 17 s (14 atoms, 243 k-points) on 16 vCPUs (AMD EPYC), summing to 2.0 min.", "r²SCAN+U relaxation, 4 runs (spin-polarised): from 10 s (7 atoms, 360 k-points, 5 steps) to 33 s (14 atoms, 243 k-points, 11 steps) on 16 vCPUs (AMD EPYC), summing to 81 s.", "r²SCAN+U relaxation (7 atoms, 90 k-points, spin-polarised, 5 steps): 14 s on 4 vCPUs (AMD EPYC).", "r²SCAN+U single point with band energies, 3 runs (14 atoms, 243 k-points, spin-polarised): from 14 s (bands at 15 k-points) to 20 s (bands at 91 k-points) on 16 vCPUs (AMD EPYC), summing to 50 s.", "Together these used 2.0 vCPU-hours."]}}